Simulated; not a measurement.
{"formula": "SrPd3Sn2", "space_group": "P6/mmm", "property": "band gap", "method": {"name": "HSE06, without phonons or spin–orbit coupling", "program": "dft", "known_error": "In our tests HSE06 closed several narrow gaps, of up to 0.3 eV, and an optical one of 0.75 eV. A zero can also be false where the real crystal has a lower symmetry."}, "values": {"band_gap_eV": 0.0, "band_gap_with_spin_orbit_eV": null}, "structure": {"cell": {"a": 5.984, "c": 4.169}, "sites": [["Sr", "1a", 0, 0, 0], ["Pd", "3g", 0.5, 0, 0.5], ["Sn", "2c", "1/3", "2/3", 0]], "relaxed_in": "r²SCAN", "starting_structure": "a calculated one from the Alexandria database"}, "ground_state": {"method": "r²SCAN", "program": "dft", "energy_above_hull_meV_per_atom": 41, "band_gap_eV": 0.0, "band_gap_with_spin_orbit_eV": 0.0, "magnetic_order": "none"}, "notes_on_the_results": {"notes": ["HSE06 with spin–orbit coupling wasn't run, since so plain a metal would have no gap with it either."]}, "run_times": {"this_property": ["HSE06 single point with band energies (6 atoms, 175 k-points, bands at 7 k-points): 83 s on 16 vCPUs (AMD EPYC)."]}}